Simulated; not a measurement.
{"formula": "CaHfTi2O7", "space_group": "P-1", "property": "point defect", "of": {"defect": "Hf on Ca's site", "site": ["Ca", "2i", 0.2527, 0.4995, 0.4998]}, "method": {"name": "HSE06 supercell at one k-point, with the atoms held where r²SCAN left them after a search in PBEsol, and corrected for its size", "program": "VASP 6.6.1, with our DFT code for the band gap and the permittivities, and pydefect 0.10.1 for the correction"}, "notes": ["Charges from +2 to 0 were calculated, in a supercell of 132 atoms whose images lie 12.4 Å apart. There, at one mean-value k-point, away from Γ, VASP relaxed eleven defect structures with PBEsol, and then, with r²SCAN, the best at each charge that the defect held. A relaxation stops, often at its first step in the second functional, once it is predicted to gain under 4 meV more in the first or 8 meV in the second, and that gain is counted. One that runs out of steps may have up to 50 meV left. The size correction (after Kumagai and Oba) uses a static permittivity of 37 to 56 by axis. Of two sites it is on the one that is lowest at a charge of +2, by 0.07 eV in PBEsol. Its other charges were started only there, and on another site its levels may differ.", "Where Hf has a partly filled d or f shell, its levels are less sure, since its structures and spins come from semilocal functionals, and a hybrid too can misplace such a shell.", "Each charge's spin was chosen at a k-point that splits degenerate levels, and in PBEsol unless another came close there, so a higher one may be the true one. Only the nearest neighbours are listed, so longer bonds may be left out.", "In such a compound of Ti, HSE06's gap may be too wide as well as too narrow, and the levels' depths err with it.", "The remaining notes are on the crystal's structure and ground state.", "In a wide-gap oxide of Ti, V, Nb, Ta, Mo or W, the gap in r²SCAN is typically 0 to 15% below the measured edge of absorption, by our tests."], "caution": "Some of these results are doubtful; see the notes after them.", "values": {"host_band_gap_eV": 4.63, "stable_charges": [2, 1, 0], "further_charges_may_be_stable": true, "transition_levels": [{"charges": "+2/+1", "above_valence_band_eV": 3.79, "below_conduction_band_eV": 0.85}, {"charges": "+1/0", "above_valence_band_eV": null, "below_conduction_band_eV": null}]}, "structure": {"cell": {"a": 7.188, "b": 7.216, "c": 11.335, "alpha": 81.03, "beta": 80.87, "gamma": 60.64}, "sites": [["Ca", "2i", 0.0002, 0.2451, 0.0095], ["Ca", "2i", 0.2527, 0.4995, 0.4998], ["Hf", "2i", 0.2544, 0.9989, 0.4756], ["Hf", "2i", 0.4993, 0.7551, 0.9739], ["Ti", "2i", 0.0838, 0.4774, 0.2531], ["Ti", "2i", 0.1272, 0.8768, 0.2454], ["Ti", "2i", 0.3589, 0.6341, 0.7475], ["Ti", "2i", 0.374, 0.1287, 0.7515], ["O", "2i", 0.0381, 0.882, 0.4178], ["O", "2i", 0.0666, 0.2226, 0.7858], ["O", "2i", 0.0775, 0.838, 0.7825], ["O", "2i", 0.1111, 0.3256, 0.4015], ["O", "2i", 0.1655, 0.3927, 0.1032], ["O", "2i", 0.2111, 0.8764, 0.0706], ["O", "2i", 0.2444, 0.4458, 0.7219], ["O", "2i", 0.2991, 0.5553, 0.2784], ["O", "2i", 0.3397, 0.9248, 0.2933], ["O", "2i", 0.3774, 0.1166, 0.5823], ["O", "2i", 0.3798, 0.705, 0.5734], ["O", "2i", 0.3808, 0.1247, 0.9207], ["O", "2i", 0.3841, 0.5344, 0.9163], ["O", "2i", 0.4438, 0.8353, 0.792]], "relaxed_in": "r²SCAN", "starting_structure": "a guess, made by putting other elements into another crystal's structure, and relaxing or resizing it with learned potentials"}, "ground_state": {"method": "r²SCAN", "program": "our DFT code", "energy_above_hull_meV_per_atom": 0, "magnetic_order": "none"}, "notes_on_the_results": {"notes": ["VASP then ran HSE06 on two of the defect's structures and on the perfect cell, with the atoms held. Those are the states that were stable in r²SCAN or might become so, with any other spin that lay lowest in PBEsol but that neither of the two could hold, and the hybrid hasn't tested any other charge. The valence-band top is the perfect cell's highest level, moved by r²SCAN's step from its k-point to the true top, and the gap of 4.6 eV is HSE06's by our DFT code. These values leave out spin–orbit coupling, which hardly changes the ground state's gap.", "As the Fermi level rises through the gap, the defect's charge goes from +2 to +1, then 0. (+2/+1) lies 3.79 eV above the valence-band top and 0.85 eV below the conduction-band bottom. (+1/0) isn't settled: at a charge of 0, a further electron may well be held like the one before it, but this method can't show by how much. It isn't known whether the defect can turn negative.", "Counting from the valence-band top, the study from r²SCAN's energies, in the same gap, has (+2/+1) at 3.77 eV; (+1/0) not settled. That study's energy at a charge of +1 isn't plain r²SCAN's, whose self-interaction tends to spread a carrier. The trapped electron's energy is taken from its orbital, as calculated in the same structure without that carrier.", "At a charge of +2, it has 8 O at 2.13 to 2.38 Å, where Ca had 8 O at 2.39 to 2.52 Å. At a charge of +1, with one unpaired electron and 93% of the atoms' spin on one Ti, it has 8 O at 2.13 to 2.43 Å, where Ca had 8 O at 2.39 to 2.52 Å.", "At a charge of +1, HSE06 leaves a force of 0.7 eV/Å, net of any in the perfect cell, on an atom, so that state might gain up to some tenths of an eV by relaxing. With self-interaction taken out, the study in r²SCAN traps an electron 0.86 eV from the conduction-band bottom, at a charge of +1. Methods can differ by half an eV or more on such a carrier, even on one structure."], "on_the_method": {"known_error": "This sort of defect wasn't checked systematically, but donors' levels deeper than 0.1 eV were 0.3 eV from measured ones on average, and anion vacancies' 0.5 eV."}}, "run_times": {"this_property": ["Our DFT code, r²SCAN single point (44 atoms, 24 k-points): 7 s on 16 vCPUs (AMD EPYC).", "Our DFT code, HSE06 single point with band energies (44 atoms, 12 k-points, bands at 5 k-points): 4.2 min on 16 vCPUs (AMD EPYC).", "Our DFT code, r²SCAN single point with band energies (44 atoms, 48 k-points, bands at 4 k-points): 13 s on 16 vCPUs (AMD EPYC).", "Our DFT code, r²SCAN DFPT Γ-point phonons, permittivity and Born charges with their ground state (44 atoms, 24 k-points, further k-points of its own for the field's response): 12 min on 16 vCPUs (Intel Xeon).", "pydefect, finite-size charge corrections, 17 runs: 2 to 3 s each on 4 vCPUs, summing to 44 s.", "Its runs, timed or not, include those on the perfect crystal, and the semilocal search for the defect's structures."]}}